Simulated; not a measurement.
{"material": "amorphous Si₅₉Zr₂₂Al₁₉ oxynitride with 59% N", "family": "silicate glasses and oxynitrides", "design": {"base": "Si", "second": "Zr", "second_percent": 22, "third": "Al", "third_percent": 19, "fourth": null, "fourth_percent": 0, "nitrogen": 59}, "nominal_atomic_percent": {"Al": 7.69, "N": 35.12, "O": 24.41, "Si": 23.88, "Zr": 8.9}, "method": "One cell of this glass, which learned potentials quenched from the melt and DFT then relaxed. One cell's values scatter about the glass's. Springs kept the hot anions from pairing. So fast a quench leaves more disorder than a real glass has, and the composition may really crystallise or unmix. VASP then calculated the cells in r²SCAN+rVV10 at one k-point, without spin. A cell counts as relaxed if no force is over 0.15 eV/Å. A learned potential proposes how the ions follow a strain or a field, and directions in which it slides are pinned. That can leave one cell's modulus a fifth too high. The moduli are Voigt's averages, an upper bound. Neighbours are counted within 1.32 times the cation's usual distance to its three nearest anions, and their means are over the cations. The mean bond length averages each kind of bond's median. The formation energy is from the elements' crystals and molecules, whose runs had their own cutoff and k-meshes, with no correction. The electrons' responses are plain r²SCAN's. The spectrum is of independent electrons on a finer mesh, with the empty bands raised by HSE06's shift. Tauc's line is fitted where α is 30,000 to 200,000 per cm, and no gap is given where it ends well below the cells' lowest transitions. The index is at 633 nm, from ε∞ in a finite field, with that spectrum's dispersion.", "check_against_measurements": {"summary": "Against measurements on dense films and bulk glasses of oxides and oxynitrides, this method's mean error, and its root-mean-square error in a change, were: density 1% low and 5% (45 cases); Young's modulus 18% low and 21% (29 cases); index 1% high and 3% (34 cases); dielectric constant κ 3% low and 37% (76 cases); Tauc gap 13% low and 23% (31 cases, and 1 with no value). Over amorphous materials of all sorts, they were 1% high and 2% for 50 bond lengths, and 1% high and 13% for 53 coordination numbers. No formation energy or thermal conductivity was compared.", "properties": {"density": {"bar": "met", "least_change_taken_as_resolved": "12%"}, "Young's modulus": {"bar": "missed, with an error in a change of 21% (23% among films), against a bar of 11% and 64% for predicting no change", "least_change_taken_as_resolved": "26%"}, "refractive index": {"bar": "missed, with an error in a change of 4.1% among films, against a bar of 3.5% and 19% for predicting no change", "least_change_taken_as_resolved": "7%"}, "dielectric constant κ": {"bar": "missed, with an error in a change of 37% (45% among films), against a bar of 15% and 90% for predicting no change", "least_change_taken_as_resolved": "45%"}, "Tauc gap": {"bar": "missed, with an error in a change of 23%, against a bar of 9% and 39% for predicting no change", "least_change_taken_as_resolved": "26%"}, "mean bond length": {"bar": "missed, with an error in a change of 2.7% among films, against a bar of 2% and 22% for predicting no change", "least_change_taken_as_resolved": "4%"}, "mean coordination number": {"bar": "missed, with an error in a change of 13% (15% among films), against a bar of 10% and 69% for predicting no change", "least_change_taken_as_resolved": "17%"}}}, "atoms_in_the_cell": {"Al": 8, "N": 36, "O": 24, "Si": 24, "Zr": 9}, "density_g_per_cm3": 3.703, "youngs_modulus_gpa": 176.397, "mean_coordination": 4.439, "mean_bond_length_angstrom": 1.869, "formation_energy_ev_per_atom": -1.949, "static_dielectric_constant": 11.431, "refractive_index": 2.074, "tauc_gap_ev": 3.674, "bulk_modulus_gpa": 137.628, "shear_modulus_gpa": 68.563, "electronic_dielectric_constant": 4.135, "hse06_gap_between_levels_at_gamma_ev": 3.753, "failures": [], "structure_from_the_learned_potential": {"cubic_cell_side_angstrom": 10.53, "positions_angstrom": {"Al": [[5.644, 4.125, 3.596], [6.704, 7.357, 6.157], [10.166, 1.501, 7.336], [4.959, 9.828, 6.793], [2.632, 1.005, 7.668], [6.768, 2.03, 5.783], [9.508, 6.849, 10.289], [3.654, 9.427, 9.721]], "N": [[8.163, 6.194, 6.503], [7.36, 9.933, 10.001], [1.993, 4.626, 9.324], [4.538, 7.683, 3.281], [5.291, 2.608, 4.638], [2.362, 10.227, 0.264], [9.285, 9.656, 3.283], [0.343, 0.45, 1.772], [3.1, 6.735, 1.071], [8.668, 6.306, 1.32], [6.985, 8.085, 4.444], [5.753, 5.935, 1.464], [9.275, 1.268, 10.206], [2.397, 6.606, 4.85], [9.883, 7.386, 4.174], [6.592, 8.709, 7.539], [4.783, 2.577, 7.483], [0.825, 5.51, 2.122], [3.563, 4.263, 5.807], [6.302, 0.322, 6.145], [4.996, 6.717, 5.871], [7.906, 1.686, 4.37], [2.944, 1.262, 5.818], [7.081, 4.334, 10.228], [1.879, 2.919, 0.929], [3.691, 9.19, 5.513], [4.171, 0.073, 8.348], [6.154, 3.266, 1.998], [2.601, 8.189, 8.91], [1.266, 8.427, 2.302], [8.648, 0.531, 7.653], [0.335, 7.571, 7.115], [0.442, 5.152, 6.526], [7.456, 3.523, 6.627], [9.782, 3.308, 2.317], [6.661, 1.86, 9.164]], "O": [[1.089, 9.745, 4.729], [3.959, 5.022, 3.232], [10.182, 4.055, 10.517], [8.754, 9.21, 5.915], [9.709, 8.658, 10.093], [1.429, 4.0, 4.321], [9.757, 5.713, 8.764], [2.79, 6.281, 7.333], [0.947, 0.307, 7.926], [4.2, 4.436, 0.07], [6.898, 8.291, 1.765], [7.006, 5.039, 4.264], [5.662, 10.116, 2.987], [4.287, 2.132, 10.185], [4.913, 5.373, 8.198], [0.003, 2.233, 5.684], [7.362, 7.23, 9.893], [2.25, 2.142, 8.977], [10.361, 3.035, 8.202], [8.019, 1.154, 1.877], [2.803, 0.081, 3.121], [5.081, 8.378, 9.91], [9.331, 4.344, 4.799], [0.785, 6.924, 10.453]], "Si": [[1.499, 6.544, 6.369], [6.009, 8.567, 3.153], [6.578, 8.616, 9.305], [4.286, 6.44, 2.175], [1.819, 10.062, 1.867], [7.109, 6.85, 0.991], [5.739, 4.341, 0.735], [0.337, 4.337, 9.013], [1.478, 6.948, 1.419], [5.009, 1.525, 8.842], [9.733, 6.263, 7.147], [2.97, 3.254, 10.121], [0.605, 3.928, 1.418], [7.623, 10.024, 6.773], [7.895, 4.74, 5.598], [2.668, 10.384, 4.766], [0.264, 8.766, 3.634], [4.167, 5.569, 6.766], [0.243, 3.839, 5.454], [2.767, 4.948, 4.456], [8.586, 8.557, 4.432], [7.957, 0.772, 9.191], [4.099, 2.588, 5.893], [3.899, 7.622, 4.886]], "Zr": [[8.298, 2.939, 0.735], [6.405, 3.828, 8.333], [9.518, 5.627, 3.028], [0.916, 1.286, 10.451], [8.902, 9.988, 1.022], [0.799, 8.821, 8.754], [3.208, 6.282, 9.521], [6.331, 1.411, 3.096], [9.615, 1.415, 3.471]]}}, "structure_relaxed_by_dft": {"cubic_cell_side_angstrom": 10.524, "positions_angstrom": {"Al": [[5.628, 4.114, 3.598], [6.694, 7.355, 6.156], [10.158, 1.494, 7.333], [4.956, 9.82, 6.79], [2.624, 1.015, 7.668], [6.769, 2.021, 5.779], [9.491, 6.848, 10.282], [3.652, 9.409, 9.714]], "N": [[8.144, 6.184, 6.5], [7.353, 9.929, 9.99], [1.994, 4.618, 9.323], [4.538, 7.676, 3.275], [5.29, 2.598, 4.641], [2.352, 10.204, 0.248], [9.276, 9.642, 3.272], [0.338, 0.438, 1.755], [3.103, 6.726, 1.057], [8.673, 6.298, 1.332], [6.98, 8.088, 4.446], [5.754, 5.927, 1.458], [9.272, 1.27, 10.199], [2.39, 6.614, 4.846], [9.885, 7.379, 4.188], [6.593, 8.699, 7.538], [4.756, 2.59, 7.486], [0.826, 5.513, 2.122], [3.567, 4.273, 5.788], [6.3, 0.32, 6.145], [4.98, 6.743, 5.88], [7.91, 1.69, 4.368], [2.926, 1.278, 5.814], [7.088, 4.324, 10.217], [1.892, 2.917, 0.941], [3.682, 9.202, 5.507], [4.167, 0.073, 8.339], [6.144, 3.264, 2.006], [2.622, 8.172, 8.876], [1.277, 8.419, 2.302], [8.644, 0.532, 7.65], [0.323, 7.562, 7.133], [0.434, 5.149, 6.517], [7.445, 3.512, 6.626], [9.788, 3.29, 2.329], [6.652, 1.857, 9.144]], "O": [[1.078, 9.764, 4.713], [3.95, 5.022, 3.223], [10.188, 4.036, 10.517], [8.758, 9.209, 5.911], [9.702, 8.656, 10.102], [1.426, 4.001, 4.313], [9.744, 5.699, 8.765], [2.77, 6.261, 7.327], [0.949, 0.307, 7.937], [4.213, 4.432, 0.051], [6.905, 8.286, 1.765], [6.982, 5.034, 4.265], [5.652, 10.11, 2.974], [4.283, 2.127, 10.186], [4.912, 5.377, 8.183], [0.001, 2.221, 5.669], [7.381, 7.227, 9.894], [2.244, 2.152, 8.973], [10.336, 3.045, 8.174], [8.009, 1.151, 1.88], [2.799, 0.09, 3.112], [5.082, 8.361, 9.905], [9.315, 4.338, 4.797], [0.785, 6.932, 10.43]], "Si": [[1.484, 6.55, 6.363], [6.009, 8.561, 3.152], [6.581, 8.61, 9.304], [4.286, 6.438, 2.163], [1.823, 10.051, 1.856], [7.115, 6.837, 0.998], [5.746, 4.33, 0.735], [0.339, 4.329, 9.007], [1.482, 6.945, 1.407], [4.999, 1.528, 8.836], [9.716, 6.255, 7.144], [2.971, 3.255, 10.122], [0.619, 3.921, 1.435], [7.622, 10.017, 6.771], [7.878, 4.732, 5.597], [2.662, 10.398, 4.761], [0.267, 8.752, 3.629], [4.16, 5.576, 6.751], [0.24, 3.833, 5.447], [2.757, 4.96, 4.446], [8.585, 8.55, 4.429], [7.949, 0.775, 9.188], [4.092, 2.597, 5.891], [3.889, 7.632, 4.879]], "Zr": [[8.314, 2.93, 0.741], [6.392, 3.837, 8.325], [9.526, 5.628, 3.041], [0.912, 1.291, 10.453], [8.896, 9.978, 1.029], [0.819, 8.81, 8.767], [3.222, 6.268, 9.499], [6.325, 1.408, 3.09], [9.626, 1.386, 3.51]]}}, "run_times": ["melt and quench on the learned potential PET-MAD-S 1.6 (with VASP's single points, to correct its pressure), 6 runs (96 to 104 atoms): 6,141 to 6,569 s each on 4 vCPUs (AMD EPYC).", "r²SCAN+rVV10 relaxation in VASP, 6 runs (96 to 104 atoms): 195 to 437 s each on 16 vCPUs (AMD EPYC, Intel Xeon).", "r²SCAN response to a field in VASP, 4 runs (99 to 101 atoms): 693 to 1,653 s each on 16 vCPUs (AMD EPYC, Intel Xeon).", "r²SCAN+rVV10 force constants in VASP, 4 runs (99 to 101 atoms): 460 to 560 s each on 16 vCPUs (AMD EPYC).", "r²SCAN+rVV10 elastic constants in VASP, 6 runs (96 to 104 atoms): 600 to 874 s each on 16 vCPUs (AMD EPYC, Intel Xeon).", "HSE06 levels in VASP, 4 runs (99 to 101 atoms): 108 to 190 s each on 16 vCPUs (AMD EPYC, Intel Xeon).", "r²SCAN optical spectrum in VASP, 4 runs (99 to 101 atoms): 365 to 657 s each on 16 vCPUs (AMD EPYC, Intel Xeon)."]}